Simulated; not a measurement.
{"formula": "PuTe", "space_group": "Fm-3m", "property": "altermagnetism and spin splitting", "method": {"name": "r²SCAN+rVV10", "program": "dft", "known_error": "Its classing of a given order agreed with a second analysis for all 137 antiferromagnets in our tests, so it is as sure as the calculated order and structure."}, "notes": ["These values belong to the calculated collinear order, which may well not be the real one, and another order would have others.", "In the calculated order, spins are opposed in half of the Pu–Pu pairs at 4.45 Å and in all at 6.29 Å. The real crystal's pattern can be another.", "The values leave out spin–orbit coupling.", "The remaining notes are on the crystal's structure and ground state.", "A partly filled 5f shell has several states in r²SCAN, and a calculation can end in one that is up to 0.1 eV per atom above the lowest, with another gap and another ranking of the magnetic orders. In our tests, r²SCAN's volumes for metals with moments on plutonium ran from 6% too small to 10% too large.", "The moments on plutonium are the spins alone, without the orbital moment, which opposes the spin and is usually as large or larger. The real moments on plutonium, and their order, may be quite different, and in many such metals they vanish. With five 5f electrons plutonium's real moment is about 1 μB at most, and with six it is zero, so a larger spin here doesn't mean a larger real moment.", "DFT can miss strong correlation in the 5f bands of plutonium, so the real states at the Fermi level may be quite different.", "r²SCAN+rVV10 can give a metal moments that are too large, or that the real one lacks, and can choose the wrong order."], "caution": "The crystal's structure or ground state is in some doubt; see the notes after the results.", "structure": {"cell": {"a": 6.293}, "sites": [["Pu", "4a", 0, 0, 0], ["Te", "4b", 0.5, 0.5, 0.5]], "relaxed_in": "r²SCAN+rVV10", "starting_structure": "a measured one from the Crystallography Open Database"}, "values": {"is_altermagnet": false, "largest_spin_moment_within_a_sphere_μB": 5.29}, "ground_state": {"method": "r²SCAN+rVV10", "program": "dft", "energy_above_hull_meV_per_atom": 0, "magnetic_order": "antiferromagnetic"}, "notes_on_the_results": {"notes": ["It isn't an altermagnet, since a translation takes one spin's atoms to the other's, which makes the two spins' bands the same at every k-point. None of the orders that were searched is one.", "The remaining notes are on the crystal's structure and ground state.", "Its volume ends 7% larger than in the measured structure from which it began, which is beyond the usual error.", "A distortion to a lower symmetry strains the crystal by up to 2.8%, which is averaged out in the structure that is given."]}}